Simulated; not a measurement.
{"formula": "Ti2Ni3Zn", "space_group": "P-3m1", "property": "magnetic moments under pressure", "method": {"name": "r²SCAN, from cells of slightly less and more volume with the shape and atoms relaxed, at 0 K", "program": "dft", "known_error": "In our tests of r²SCAN on three strongly magnetic metals, the net moment's fall with pressure was within 12% of the measured one in two of them, but three times too small in YFe₂, and in 29 crystals whose d ln m/d ln V was 1 or more, another meta-GGA found no magnetic order in half, and typically differed by a factor of two in the rest."}, "caution": "The crystal's structure or ground state is in some doubt; see the notes after the results.", "structure": {"cell": {"a": 4.149, "c": 10.213}, "sites": [["Ti", "1a", 0, 0, 0], ["Ti", "1b", 0, 0, 0.5], ["Ti", "2d", "1/3", "2/3", 0.1803], ["Ni", "2c", 0, 0, 0.2471], ["Ni", "2d", "1/3", "2/3", 0.4224], ["Ni", "2d", "1/3", "2/3", 0.928], ["Zn", "2d", "1/3", "2/3", 0.6669]], "relaxed_in": "r²SCAN", "starting_structure": "a calculated one from the Alexandria database"}, "values": {"log_moment_slope_with_log_volume": 20.8, "hydrostatic_bulk_modulus_GPa": 172}, "ground_state": {"method": "r²SCAN", "program": "dft", "energy_above_hull_meV_per_atom": 28, "magnetic_order": "antiferromagnetic", "kind_of_order_is_decided_in_this_method": false}, "notes_on_the_results": {"notes": ["With 2% less and more volume (steps of 0.02 in ln V), and the shape and atoms relaxed, in the same magnetic order, the pressure changes by +3.60 and −3.28 GPa, which is a bulk modulus of 172 GPa. Each 1% of volume changes a by 0.33% and c by 0.35%.", "The integral of the spin density's size, which is 0.09 μB per atom, changes by −48.79% when squeezed and by +34.44% when stretched, so d ln m/d ln V is 20.81.", "The remaining notes are on the crystal's structure and ground state.", "The magnetic order is undecided, since the lowest states are too close to rank with confidence. Only some starts reach its moments, and DFT often gives such a metal moments that the real one lacks, so this one's may not be real."]}, "run_times": {"this_property": ["r²SCAN relaxation in a fixed cell, 7 runs (24 atoms, 288 k-points, spin-polarised): from 3.8 min (3 steps) to 6.7 min (4 steps) on 16 vCPUs (Intel Xeon), summing to 37 min."]}}